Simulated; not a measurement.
{"formula": "Y2RuPt", "space_group": "P4/mmm", "property": "optical response and colour of a metal", "method": {"name": "r²SCAN", "program": "dft", "known_error": "In our tests on 21 metals, its reflectance near 633 nm missed the measured one by 4 percentage points in the median, but by 19 to 28 in copper, TiN and AuAl₂, and in an earlier test by 38 in VN."}, "notes": ["The spectrum is that of independent particles, without local fields or spin–orbit coupling. The free electrons' damping isn't calculated, but taken as 0.1 eV. The transitions between bands are smeared by 0.1 eV, and their lifetimes, which would smooth peaks and dips, are left out.", "A reflectance is a flat surface's at normal incidence, and the colour is that of its mirror reflection in daylight. They and ε are means over polarisations. The film is free-standing and has that mean ε, and the sunlight is AM1.5G. The sphere is far smaller than the wavelength, and a value for a range is a mean over photon energy.", "The lowest plasmon is taken as the first energy at which ε₁ rises through zero with an ε₂ under 2, or under 5 if that zero is sharp. The strongest peak of energy loss can lie far higher. Over 8 eV ε₁ often grazes zero, so the plasmon can be many eV wide, and another zero could have counted. Its energy hasn't been tested against measurement."], "caution": "The crystal's structure or ground state is in some doubt; see the notes after the results.", "values": {"unscreened_plasma_energy_of_free_electrons_eV": 4.05, "least_unscreened_plasma_energy_over_polarisations_eV": 3.38, "polarisation_of_plasmon_and_onset": "along c", "lowest_plasmon_eV": 11.97, "interband_onset_eV": null, "reflectance_percent": {"450 nm": 43, "550 nm": 53, "633 nm": 56, "650 nm": 57}, "permittivity_at_633_nm": {"ε1": -4.4, "ε2": 16}, "interband_ε2": {"0.5 eV": 84, "0.75 eV": 60, "1 eV": 50, "1.25 eV": 33, "1.5 eV": 20, "2 eV": 16, "3 eV": 9.5, "5 eV": 8.6}, "plasmonic_quality_−ε1/ε2_at_633_nm": 0.27, "colour_CIELAB": {"L*": 78, "a*": -1, "b*": 9, "C*": 9}, "sunlight_absorbed_by_an_opaque_piece_percent": 39, "daylight_through_a_10_nm_film_percent": 31, "width_of_hyperbolic_range_eV": 0.0, "absorption_of_a_small_sphere_in_water_um2_per_um3": {"400 to 700 nm": 21, "700 to 1350 nm": 4.7}, "mean_interband_ε2_from_800_to_2500_nm": 47}, "structure": {"cell": {"a": 3.464, "c": 6.753}, "sites": [["Y", "2g", 0, 0, 0.2443], ["Ru", "1c", 0.5, 0.5, 0], ["Pt", "1d", 0.5, 0.5, 0.5]], "relaxed_in": "r²SCAN", "starting_structure": "a calculated one from the Alexandria database"}, "ground_state": {"method": "r²SCAN", "program": "dft", "energy_above_hull_meV_per_atom": 0, "magnetic_order": "none"}, "notes_on_the_results": {"notes": ["The free electrons' plasma energy is 4.05 eV (3.4 across c and 5.1 along c). The plasmon is given for light polarised along c, where the crystal conducts best. That polarisation's ε₁ first rises through zero at 2.68 eV, but with an ε₂ of 8.6 that is too damped to count as a plasmon. The lowest zero that is sharp, or has little loss, is the plasmon at 11.97 eV.", "Up to 8 eV, the mean ε₂ of the transitions between bands has local peaks of 13 at 4.3 eV and 11 at 6.1 eV. For light polarised along c, the ε₂ of the transitions between bands is already over 1 at 0.3 eV, the lowest energy that is looked at, so no onset is given. A clear window, in which it stays under 1 just above the plasmon, is looked for only where the plasmon lies under 5 eV.", "At 633 nm, depending on the polarisation, it reflects 59% across c and 50% along c, a contrast of 9 points.", "Between 0.5 and 5 eV, a small sphere of it in water absorbs with its most prominent peak at 3.60 eV, where its cross-section for each volume is 33 μm² per μm³ and ε is 0.16 + 8.5i for the polarisation that absorbs most. By 5 eV that cross-section has risen further, to 56. The sphere's plasmon needs ε₁ near −3.5 and a small ε₂.", "From 4.75 eV to 5.23 eV, ε₁ is negative for one polarisation and positive for another, and that is the widest of several such stretches. But to count as hyperbolic it has to be larger in size than ε₂ in both, and no such range is 0.05 eV wide. Within that stretch it comes nearest at 5.08 eV, where ε is 0.36 + 9.2i across c and −1.9 + 7.2i along c.", "The remaining notes are on the crystal's structure and ground state.", "Learned potentials relaxed some other structures of this formula and put them higher, and DFT didn't calculate them, so one may still be lower."]}, "run_times": {"this_property": ["r²SCAN single point with independent-particle optics (4 atoms, 810 k-points, 405-point k-mesh for the optics, 73 bands, k·p interpolation between the k-points): 36 s on 4 vCPUs (AMD EPYC)."]}}